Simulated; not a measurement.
{"formula": "MgV4O4(PO4)4", "space_group": "P-1", "property": "Bader charges", "method": {"name": "r²SCAN+U (U = 1 eV on V), with Bader's analysis of the density", "program": "our DFT code", "known_error": "In our tests on over 100 crystals, our DFT code's and VASP's mean charges of an element differed by 0.01 e in the median, and by about 0.3 e at most, in perchlorates, where our DFT code's match a calculation with all the electrons."}, "notes": ["Sites are numbered by element in the order of the structure's list, and are given only where an element's atoms differ by 0.05 e or more.", "A Bader charge is not an oxidation state: in a salt it's usually smaller, and in an alloy it also counts how the atoms share the space.", "Our own script averages the atoms' charges, and gives any maximum of the density on a bond between two like atoms of a non-metal or metalloid to those atoms.", "The remaining notes are on the crystal's structure and ground state.", "r²SCAN+U can choose the wrong magnetic order, or give one to a crystal that really has none.", "A U can give moments to a compound with one d electron that really has none, as it does the metal SrVO₃, and VO₂, whose ions really pair."], "caution": "The crystal's structure or ground state is in some doubt; see the notes after the results.", "structure": {"cell": {"a": 5.15, "b": 7.225, "c": 10.042, "alpha": 99.47, "beta": 104.2, "gamma": 109.72}, "sites": [["Mg", "1a", 0, 0, 0], ["V", "1b", 0, 0, 0.5], ["V", "1c", 0, 0.5, 0], ["V", "2i", 0.2123, 0.2712, 0.2709], ["P", "2i", 0.1399, 0.4408, 0.7076], ["P", "2i", 0.4606, 0.0566, 0.7951], ["O", "2i", 0.0187, 0.785, 0.375], ["O", "2i", 0.0449, 0.4444, 0.3446], ["O", "2i", 0.1023, 0.3192, 0.0818], ["O", "2i", 0.1949, 0.4587, 0.8674], ["O", "2i", 0.1937, 0.9793, 0.8447], ["O", "2i", 0.2109, 0.1686, 0.4153], ["O", "2i", 0.351, 0.0682, 0.1727], ["O", "2i", 0.3503, 0.027, 0.6332], ["O", "2i", 0.3547, 0.718, 0.1279], ["O", "2i", 0.4287, 0.5198, 0.6766]], "relaxed_in": "r²SCAN+U (U = 1 eV on V)", "starting_structure": "a calculated one from the Alexandria database"}, "values": {"mean_charges_e": {"Mg": 1.78, "V": 2.38, "P": 3.91, "O": -1.35}, "charges_of_unlike_sites_e": {"V1": 2.47, "V2": 2.48, "V3": 2.28, "O1": -1.38, "O2": -1.43, "O3": -1.09, "O4": -1.39, "O5": -1.54, "O6": -0.91, "O7": -1.54, "O8": -1.38, "O9": -1.42, "O10": -1.38}, "mean_basin_volumes_Å3": {"Mg": 4.7, "V": 6.6, "P": 2.7, "O": 14.3}}, "ground_state": {"method": "r²SCAN+U", "program": "our DFT code", "energy_above_hull_meV_per_atom": 62, "magnetic_order": "ferromagnetic", "kind_of_order_is_decided_in_this_method": false}, "notes_on_the_results": {"notes": ["The remaining notes are on the crystal's structure and ground state.", "The magnetic order is undecided, since the lowest states are too close to rank with confidence."]}, "run_times": {"this_property": ["Our DFT code, r²SCAN+U single point with Bader charges (29 atoms, 120 k-points, spin-polarised): 91 s on 16 vCPUs (AMD EPYC)."]}}